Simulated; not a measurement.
{"formula": "SnB2O3F2", "space_group": "P31m", "property": "point defect", "of": {"defect": "Sb on Sn's site"}, "method": {"name": "HSE06 supercell at one k-point, with the atoms held where r²SCAN+rVV10 left them after a search in PBEsol, and corrected for its size", "program": "VASP 6.6.1, with our DFT code for the band gap and the permittivities, and pydefect 0.10.1 for the correction"}, "notes": ["Charges from +1 to −3 were calculated, in a supercell of 96 atoms whose images lie 10.1 Å apart. There, at one mean-value k-point, away from Γ, VASP relaxed 19 defect structures with PBEsol, and then, with r²SCAN+rVV10, the best at each charge that the defect held. A relaxation stops, often at its first step in the second functional, once it is predicted to gain under 4 meV more in the first or 8 meV in the second, and that gain is counted. One that runs out of steps may have up to 50 meV left. The size correction (after Kumagai and Oba) uses a static permittivity of 8.9 to 12.7 by axis.", "No charge more positive than +1 was calculated, so this Sb was never pentavalent, and a level may be missing low in the gap. Only the nearest neighbours are listed, so longer bonds may be left out.", "The remaining notes are on the crystal's structure and ground state.", "The gap in r²SCAN+rVV10 is typically 20 to 30% too narrow, by our tests."], "caution": "Some of these results are doubtful; see the notes after them.", "structure": {"cell": {"a": 4.497, "c": 4.67}, "sites": [["Sn", "1a", 0, 0, 0], ["B", "2b", "1/3", "2/3", 0.4104], ["O", "3c", 0.3924, 0, 0.3059], ["F", "2b", "1/3", "2/3", 0.7148]], "relaxed_in": "r²SCAN+rVV10", "starting_structure": "a calculated one from the Open Quantum Materials Database"}, "values": {"host_band_gap_eV": 5.8, "stable_charges": [1, 0, -3], "further_charges_may_be_stable": true, "transition_levels": [{"charges": "+1/0", "above_valence_band_eV": 3.53, "below_conduction_band_eV": 2.28}, {"charges": "0/-3", "above_valence_band_eV": 4.31, "below_conduction_band_eV": 1.49}]}, "ground_state": {"method": "r²SCAN+rVV10", "program": "our DFT code", "energy_above_hull_meV_per_atom": 0, "magnetic_order": "none"}, "notes_on_the_results": {"notes": ["VASP then ran HSE06 on five of the defect's structures and on the perfect cell, with the atoms held. Those are the states that were stable in r²SCAN or might become so, and the hybrid hasn't tested any other charge. The valence-band top is the perfect cell's highest level, moved by r²SCAN's step from its k-point to the true top, and the gap of 5.8 eV is HSE06's by our DFT code. These values leave out spin–orbit coupling, which narrows the ground state's gap by 0.05 eV.", "As the Fermi level rises through the gap, the defect's charge goes from +1 to 0, then −3. (+1/0) lies 3.53 eV above the valence-band top and 2.28 eV below the conduction-band bottom. (0/−3) lies 4.31 eV above the valence-band top and 1.49 eV below the conduction-band bottom. It takes more than one electron at once, but there the charge −1 lies 0.00 eV higher and −2 lies 0.07 eV higher, so near that a negative U isn't shown.", "Counting from the valence-band top, the study from r²SCAN+rVV10's energies, in the same gap, has (+1/0) at 3.51 eV; (0/−3) at 4.30 eV.", "At a charge of +1, it has 3 O at 2.10 Å, where Sn had 3 O at 2.27 Å. At a charge of 0, with one unpaired electron and 78% of the atoms' spin on one Sb, it has 2 O at 2.15 Å, where Sn had 3 O at 2.27 Å (of which 1 O is now 2.63 Å away). At a charge of −3, it has 1 O at 2.21 Å and 2 F at 2.36 to 2.68 Å, where Sn had 3 O at 2.27 Å (of which 2 O are now 2.89 to 3.17 Å away), and lies 1.1 Å off the site, and 2 Sn atoms have moved 0.6 to 0.8 Å towards the defect's site.", "HSE06 often makes so wide a gap too narrow, by a few tenths of an eV or, in the widest, by over 2 eV, so levels may lie further from one edge or both than is given, and one just inside the true gap may be missed."], "on_the_method": {"known_error": "Twenty donors' levels were 0.13 eV from measured ones on average, but the eight deeper than 0.1 eV were 0.3 off and the worst 1.2."}}, "run_times": {"this_property": ["Our DFT code, r²SCAN single point (8 atoms, 5×5×5 k-mesh): 3 s on 4 vCPUs (Intel Xeon 6975P-C).", "Our DFT code, r²SCAN single point (8 atoms, 648 k-points): 11 s on 4 vCPUs (Intel Xeon).", "Our DFT code, r²SCAN single point with band energies, 3 runs (8 atoms): from 6 s (5×5×5 k-mesh, bands at 24 k-points) to 11 s (5×5×5 k-mesh, bands at 108 k-points) on 4 vCPUs (Intel Xeon), summing to 24 s.", "Our DFT code, HSE06 single point with band energies (8 atoms, 81 k-points, bands at 3 k-points): 16 s on 16 vCPUs (Intel Xeon).", "Our DFT code, r²SCAN DFPT Γ-point phonons, permittivity and Born charges with their ground state (8 atoms, 5×5×5 k-mesh, further k-points of its own for the field's response): 33 s on 4 vCPUs (Intel Xeon).", "pydefect, finite-size charge corrections, 24 runs: 2 to 4 s each on 4 vCPUs, summing to 62 s.", "Its runs, timed or not, include those on the perfect crystal, and the semilocal search for the defect's structures."]}}